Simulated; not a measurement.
{"formula": "Ni2Al5", "space_group": "P6_3/mmc", "property": "electric field gradients and quadrupole couplings", "method": {"name": "r²SCAN", "program": "our DFT code", "known_error": "In our tests on 74 crystals, 83 quadrupole couplings of various elements lay typically 10% from the measured ones, and within 25% four times in five, though small ones can be far off."}, "notes": ["The gradients are for atoms at rest. Vzz is the tensor's principal value of largest size. A coupling is the size of eQVzz/h, for the isotope's tabulated quadrupole moment Q (Stone, IAEA, INDC(NDS)-0833, 2021). A site's number counts its element's sites in the structure's order."], "caution": "Some of these results are doubtful; see the notes after them.", "values": {"sites": {"Ni1": {"Vzz_1e21_V_per_m2": 1.23, "asymmetry": 0.0, "isotope": "61Ni", "quadrupole_coupling_size_MHz": 4.81, "highest_NQR_line_MHz": 2.41}, "Ni2": {"Vzz_1e21_V_per_m2": 2.11, "asymmetry": 0.23, "isotope": "61Ni", "quadrupole_coupling_size_MHz": 8.26, "highest_NQR_line_MHz": 4.17}, "Al1": {"Vzz_1e21_V_per_m2": -1.0, "asymmetry": 0.0, "Vzz_axis": "along c", "isotope": "27Al", "quadrupole_coupling_size_MHz": 3.53, "highest_NQR_line_MHz": 1.06}, "Al2": {"Vzz_1e21_V_per_m2": -2.74, "asymmetry": 0.55, "Vzz_axis": "at right angles to c (towards a neighbouring Ni)", "isotope": "27Al", "quadrupole_coupling_size_MHz": 9.72, "highest_NQR_line_MHz": 2.77}, "Al3": {"Vzz_1e21_V_per_m2": -2.75, "asymmetry": 0.09, "Vzz_axis": "towards a neighbouring Ni", "isotope": "27Al", "quadrupole_coupling_size_MHz": 9.73, "highest_NQR_line_MHz": 2.92}}}, "structure": {"cell": {"a": 7.781, "c": 7.409}, "sites": [["Ni", "2c", "1/3", "2/3", 0.25], ["Ni", "6h", 0.8707, 0.7414, 0.25], ["Al", "2a", 0, 0, 0], ["Al", "6h", 0.5274, 0.0548, 0.25], ["Al", "12k", 0.194, 0.388, 0.0587]], "relaxed_in": "r²SCAN", "starting_structure": "a guess, made by putting other elements into another crystal's structure, and relaxing or resizing it with learned potentials"}, "ground_state": {"method": "r²SCAN", "program": "our DFT code", "energy_above_hull_meV_per_atom": 32, "magnetic_order": "none"}, "notes_on_the_results": {"notes": ["By Löwdin's projections, Al1's p orbital along the axis of Vzz holds 0.93 electrons, and the two across it 0.74 each on average; Al2's p orbital along the axis of Vzz holds 0.81 electrons, and the two across it 0.68 each on average; Al3's p orbital along the axis of Vzz holds 0.84 electrons, and the two across it 0.73 each on average. These counts move charge from anions to cations, so they compare only between sites with like neighbours, and to about 0.03 electron. In our tests an imbalance of under 0.2 electron followed the gradient poorly.", "The gradient at Ni1 and Ni2 is less sure than the known error says. In our repeats of gradients over 0.3 × 10²¹ V/m² that passed our other checks, our DFT code's and VASP's sizes differed by over a quarter at 17 of 48 sites of Ni and 12 of 44 of Ir, against 4% of all others.", "At Ni1 and Ni2, a coarser mesh of k-points may change the gradient by up to a quarter, or by 0.04 × 10²¹ V/m² where it is small."]}, "run_times": {"this_property": ["Our DFT code, r²SCAN single point with electric field gradients (28 atoms, 7×7×7 k-mesh): 18 s on 16 vCPUs (Intel Xeon).", "Our DFT code, r²SCAN single point with electric field gradients (28 atoms, 162 k-points): 21 s on 4 vCPUs (AMD EPYC).", "Our DFT code, r²SCAN single point (28 atoms, 7×7×7 k-mesh): 20 s on 16 vCPUs (Intel Xeon).", "Together these used 12 vCPU-minutes."]}}